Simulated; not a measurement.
{"formula": "Ag3VSe3S", "space_group": "R3m", "property": "Seebeck coefficient against doping and temperature", "of": {"carriers": "electrons"}, "method": {"name": "Boltzmann equation at a constant relaxation time, on HSE06's bands with spin–orbit coupling", "program": "The DFT code and BoltzTraP2 26.3.1", "known_error": "In our tests on 16 doped crystals with gaps under 1 eV in r²SCAN, it missed 66 measured coefficients by 20 μV/K in the median, and nine in ten by under 70. Our tests had bands that were fitted to HSE06's levels at fewer k-points."}, "notes": ["Each mass is that of one parabolic band with as many electrons and the same conductivity or Seebeck coefficient.", "The values without an axis are for grains of all orientations side by side.", "While one sign of carrier conducts, the coefficient depends on how the relaxation time changes with energy, and not on its length. The second set of values has scattering in proportion to the density of states, which in doped crystals missed measurements by more, nearly always falling short, and sometimes had the wrong sign.", "Doping only moves the Fermi level in the static crystal's bands, which is crude at 10²¹ per cm³. Phonon drag and polarons are left out, and whether the crystal can be so doped or so heated isn't calculated.", "The remaining notes are on the crystal's structure and ground state.", "r²SCAN+rVV10 puts Cu's and Ag's filled d levels too high, so such a compound's gap is typically 0.6 to 1.1 eV too narrow, and can close."], "caution": "Some of these results are doubtful; see the notes after them.", "structure": {"cell": {"a": 8.378, "c": 10.852}, "sites": [["Ag", "9b", 0.1674, 0.8326, 0], ["V", "3a", 0, 0, 0.1655], ["Se", "9b", 0.1562, 0.8438, 0.2374], ["S", "3a", 0, 0, 0.9614]], "relaxed_in": "r²SCAN+rVV10", "starting_structure": "a calculated one from the Open Quantum Materials Database"}, "values": {"net_doping_per_cm3": [1e+18, 1e+19, 1e+20, 1e+21], "seebeck_coefficient_microvolt_per_K": {"300 K": [-777, -578, -382, -195], "600 K": [-846, -648, -449, -252], "900 K": [-837, -672, -474, -275]}, "seebeck_coefficient_with_scattering_by_density_of_states_microvolt_per_K": {"300 K": [-707, -508, -314, -148], "600 K": [-833, -635, -438, -249], "900 K": [-487, -672, -478, -282]}, "seebeck_coefficient_by_axis_microvolt_per_K": {"a": {"300 K": [-779, -580, -384, -197], "600 K": [-849, -651, -452, -255], "900 K": [-842, -677, -479, -280]}, "c": {"300 K": [-773, -575, -378, -192], "600 K": [-840, -642, -444, -246], "900 K": [-827, -662, -464, -264]}}, "conductivity_over_relaxation_time_1e18_per_ohm_m_s": {"300 K": [0.0054, 0.054, 0.53, 4.8], "600 K": [0.004, 0.04, 0.4, 3.8], "900 K": [0.0035, 0.034, 0.34, 3.3]}, "conductivity_over_relaxation_time_by_axis_1e18_per_ohm_m_s": {"a": {"300 K": [0.0051, 0.051, 0.5, 4.5], "600 K": [0.0039, 0.039, 0.38, 3.7], "900 K": [0.0034, 0.034, 0.33, 3.3]}, "c": {"300 K": [0.006, 0.06, 0.59, 5.2], "600 K": [0.0043, 0.043, 0.43, 4.1], "900 K": [0.0036, 0.036, 0.35, 3.4]}}, "undoped_seebeck_coefficient_microvolt_per_K": {"900 K": 769}, "undoped_seebeck_coefficient_with_scattering_by_density_of_states_microvolt_per_K": {"900 K": 841}, "undoped_seebeck_coefficient_by_axis_microvolt_per_K": {"a": {"900 K": 765}, "c": {"900 K": 777}}, "undoped_conductivity_over_relaxation_time_1e18_per_ohm_m_s": {"900 K": 0.0015}, "undoped_conductivity_over_relaxation_time_by_axis_1e18_per_ohm_m_s": {"a": {"900 K": 0.0014}, "c": {"900 K": 0.0015}}, "undoped_carriers_of_each_sign_per_cm3": {"900 K": 4.2e+16}, "fermi_level_above_the_conduction_band_bottom_eV": {"300 K": [-0.17, -0.11, -0.05, 0.01], "600 K": [-0.4, -0.28, -0.16, -0.04], "900 K": [-0.64, -0.47, -0.29, -0.1]}, "conductivity_mass_in_electron_masses": {"300 K": [5.3, 5.3, 5.3, 5.9], "600 K": [7.0, 7.0, 7.1, 7.3], "900 K": [8.2, 8.2, 8.3, 8.5]}, "seebeck_mass_in_electron_masses": {"300 K": [9.0, 9.0, 9.0, 9.2], "600 K": [7.7, 7.7, 7.6, 7.4], "900 K": [6.2, 6.2, 6.2, 6.0]}, "highest_power_factor_over_relaxation_time_1e10_W_per_m_K2_s": {"300 K": 18, "600 K": 24, "900 K": 25}, "doping_at_that_power_factor_per_cm3": {"300 K": 1e+21, "600 K": 1e+21, "900 K": 1e+21}, "seebeck_coefficient_at_that_power_factor_microvolt_per_K": {"300 K": -195, "600 K": -252, "900 K": -275}, "gap_of_these_bands_eV": 1.53}, "ground_state": {"method": "r²SCAN+rVV10", "program": "dft", "energy_above_hull_meV_per_atom": 92, "magnetic_order": "none"}, "notes_on_the_results": {"notes": ["The electrons are so heavy that they may hop rather than move in bands, which the calculation assumes.", "HSE06's levels were calculated at every k-point. A rough fit to them, from r²SCAN's bands, served only to choose the first of those k-points.", "The bands have a gap of 1.53 eV, against a gap of 0.75 eV in r²SCAN with spin–orbit coupling.", "Within 0.3 eV of their bottom, the conduction bands have minima at the zone-boundary point k = (0.5, 0, 0.5) (3 valleys), at Γ (one valley, 0.03 eV higher), at a point near k = (0, 0.43, 0.12) (6 valleys, in one spin–orbit branch, 0.25 eV higher), at the zone-boundary point k = (0, 0.5, 1) (3 valleys, in one spin–orbit branch, 0.26 eV higher) and further off at other points. Here k is in the reciprocal axes of the conventional cell. Valleys with a barrier of under 15 meV between them count as one. Where the coupling parts the spins, a valley that is named for a point may lie beside it. Where two bands cross, the interpolation can make the crossing look like a valley.", "The sums count the calculated bands' states within 1.2 eV of the band edges, with BoltzTraP2's limit on the Fermi function's argument (fd._FD_XMAX) set to 60. For the second set, our script finds the mean squared velocity at each energy in bins of 0.005 meV, on up to eight randomly shifted k-meshes.", "BoltzTraP2 interpolated the bands from 113 k-points that symmetry leaves distinct, and misses further points near the edges by about 2 meV. As a check, the sums were repeated with those further points in the interpolation, with other random shifts. That changes the given tables of Seebeck coefficients and conductivities by 1% or less, with a coefficient's size taken as at least 86 μV/K and at most 500.", "The undoped crystal's own electrons and holes change the coefficient by 10 μV/K or more up to 10¹⁸ per cm³ at 900 K, and the second set's often at heavier doping and lower temperature too. Those values hang on the gap, and on giving electrons and holes the same relaxation time.", "The undoped values hang on the gap, and the coefficient above all on the assumption that electrons and holes have the same relaxation time. At 900 K they hold only for a perfect crystal, since a real one's defects can outnumber so few carriers. At 300 and 600 K so few carriers cross the gap that they aren't given.", "The highest power factor is sought among the dopings of 10¹⁷ to 10²¹ per cm³ that give the coefficient the carriers' own sign, and leave the Fermi level within 0.5 eV of the gap. At 300, 600 and 900 K it is still rising at one of those limits."]}, "run_times": {"this_property": ["r²SCAN single point, 2 runs (8 atoms): 10 s (54 k-points) and 15 s (196 k-points) on 4 vCPUs (AMD EPYC).", "r²SCAN single point with band energies, 3 runs (8 atoms, 108 k-points): from 9 s (bands at 8 k-points) to 44 s (bands at 26 k-points) on 4 vCPUs, summing to 85 s.", "r²SCAN+SOC single point with band energies, 6 runs (8 atoms, 108 k-points): from 10 s (bands at 6 k-points) to 37 s (bands at 73 k-points) on 16 vCPUs, summing to 2.5 min.", "Gaussian-process model of a hybrid's correction to the bands, 4 runs: 1 to 2 s each on 4 vCPUs (AMD EPYC), summing to 7 s.", "HSE06+SOC single point with band energies, 3 runs (8 atoms, 3×3×3 k-mesh, light settings): from 3.7 min (bands at 12 k-points) to 7.7 min (bands at 18 k-points) on 16 vCPUs, summing to 17 min.", "HSE06+SOC single point with band energies, 2 runs (8 atoms, 3×3×3 k-mesh, light settings): 26 min (bands at 93 k-points) and 26 min (bands at 94 k-points) on 16 vCPUs (Intel Xeon).", "BoltzTraP2, band interpolation and Boltzmann transport, 2 runs (8 atoms, 18 bands): 18 s (153 irreducible k-points) and 20 s (113 irreducible k-points) on 4 vCPUs (Intel Xeon).", "BoltzTraP2, band interpolation and search for valleys (8 atoms, 18 bands, 113 irreducible k-points): 3 s on 4 vCPUs (Intel Xeon).", "Together these used 19 vCPU-hours."]}}